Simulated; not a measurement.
{"formula": "Ba2MnPt4Sn3", "space_group": "P-4m2", "property": "electric field gradients and quadrupole couplings", "method": {"name": "r²SCAN", "program": "dft", "known_error": "These runs use the DFT code's usual PAW data, as the ground state did."}, "notes": ["The gradients are for atoms at rest. Vzz is the tensor's principal value of largest size. A coupling is the size of eQVzz/h, for the isotope's tabulated quadrupole moment Q (Stone, IAEA, INDC(NDS)-0833, 2021). A site's number counts its element's sites in the structure's order.", "Spin–orbit coupling is left out, which can move the gradients at and beside Pt and Sn. In our tests it moved some heavy elements' by next to nothing, and Bi's in Bi₂Se₃ by over half.", "The gradients are those of the magnetic state, whose order, uneven filling of the orbitals or slight distortion can give a site a gradient or an asymmetry that the structure's symmetry forbids. Where it makes a site's atoms differ, the largest is given. An NQR line leaves out the hyperfine field of that order, which would split it.", "The remaining notes are on the crystal's structure and ground state.", "r²SCAN can give a metal moments that are too large, or that the real one lacks, and can choose the wrong order."], "caution": "Some of these results are doubtful; see the notes after them.", "values": {"sites": {"Ba": {"Vzz_1e21_V_per_m2": -2.17, "asymmetry": 0.17, "isotope": "137Ba", "quadrupole_coupling_size_MHz": 12.4, "highest_NQR_line_MHz": 6.24}, "Mn": {"Vzz_1e21_V_per_m2": 4.35, "asymmetry": 0.0, "isotope": "55Mn", "quadrupole_coupling_size_MHz": 34.7, "highest_NQR_line_MHz": 10.4}, "Pt1": {"Vzz_1e21_V_per_m2": 9.84, "asymmetry": 0.0, "Vzz_axis": "along c"}, "Pt2": {"Vzz_1e21_V_per_m2": 8.08, "asymmetry": 0.0, "Vzz_axis": "along c"}, "Pt3": {"Vzz_1e21_V_per_m2": 20.1, "asymmetry": 0.5, "Vzz_axis": "at right angles to c"}, "Sn1": {"Vzz_1e21_V_per_m2": -3.01, "asymmetry": 0.0}, "Sn2": {"Vzz_1e21_V_per_m2": -2.32, "asymmetry": 0.31}}}, "structure": {"cell": {"a": 4.712, "c": 10.693}, "sites": [["Ba", "2g", 0, 0.5, 0.2519], ["Mn", "1a", 0, 0, 0], ["Pt", "1c", 0.5, 0.5, 0.5], ["Pt", "1d", 0, 0, 0.5], ["Pt", "2g", 0, 0.5, 0.8777], ["Sn", "1b", 0.5, 0.5, 0], ["Sn", "2g", 0, 0.5, 0.6229]], "relaxed_in": "r²SCAN", "starting_structure": "a calculated one from the Alexandria database"}, "ground_state": {"method": "r²SCAN", "program": "dft", "energy_above_hull_meV_per_atom": 73, "magnetic_order": "antiferromagnetic"}, "notes_on_the_results": {"notes": ["By Löwdin's projections in the DFT code, Pt1's d orbitals hold 9.12 electrons, and dxy + dx²−y² − (dxz + dyz)/2 − dz² is −0.04, with z along the axis of Vzz; Pt2's d orbitals hold 9.13 electrons, and dxy + dx²−y² − (dxz + dyz)/2 − dz² is −0.02, with z along the axis of Vzz; Pt3's d orbitals hold 9.14 electrons, and dxy + dx²−y² − (dxz + dyz)/2 − dz² is −0.04, with z along the axis of Vzz. These counts move charge from anions to cations, so they compare only between sites with like neighbours, and to about 0.03 electron. A positive imbalance makes Vzz more positive, but uneven p orbitals, which aren't counted, often outweigh it.", "The gradient at Pt1, Pt2 and Pt3 is what is left of large parts that cancel.", "At Ba, Mn, Sn1 and Sn2, a coarser mesh of k-points may change the gradient by up to a quarter, or by 0.04 × 10²¹ V/m² where it is small.", "We haven't compared a gradient at Pt1, Pt2 and Pt3 with measurement, so the known error doesn't cover it."]}, "run_times": {"this_property": ["r²SCAN single point with electric field gradients (20 atoms, 392 k-points, spin-polarised): 4.6 min on 16 vCPUs (Intel Xeon).", "r²SCAN single point with electric field gradients on a coarser k-mesh as a check (20 atoms, 243 k-points, spin-polarised): 5.0 min on 16 vCPUs (Intel Xeon).", "r²SCAN single point (20 atoms, 243 k-points, spin-polarised): 70 s on 16 vCPUs (Intel Xeon).", "Together these used 2.9 vCPU-hours."]}}